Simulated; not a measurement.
{"formula": "La4RuAl", "space_group": "C2/c", "property": "Mössbauer parameters", "of": {"nucleus": "99Ru"}, "method": {"name": "r²SCAN", "program": "dft", "known_error": "In our tests its isomer shifts missed 11 measured ones by 0.06 mm/s on average, of a range of 1.9."}, "notes": ["The parameters are for atoms at rest. Velocities are for the γ ray of 89.4 keV. The coupling is eQVzz, for the excited level's tabulated quadrupole moment Q of +231 mb (Stone, IAEA, INDC(NDS)-0833, 2021).", "The hyperfine field rests on the calculated magnetic order, leaves out its orbital and dipolar parts, which can be as large, and isn't given as a value. In our tests on two oxides, with parallel spins, it was 0.9 and 2.9 times the measured one.", "The isomer shift is against Ru metal, from the density at the nucleus by a straight line that is fitted to the measured shifts of 11 sites. Four of those are complex ions, which we calculated in salts of our own choice. We haven't compared this nucleus's calculated couplings with measured ones.", "The gradients are those of the magnetic state, whose order, uneven filling of the orbitals or slight distortion can give a site a gradient or an asymmetry that the structure's symmetry forbids."], "caution": "The crystal's structure or ground state is in some doubt; see the notes after the results.", "values": {"sites": {"Ru": {"isomer_shift_mm_per_s": 0.11, "quadrupole_coupling_mm_per_s": 0.76, "Vzz_1e21_V_per_m2": 9.85, "asymmetry": 0.74, "Vzz_axis": "along b", "contact_hyperfine_field_T": null}}}, "structure": {"cell": {"a": 9.05, "b": 13.113, "c": 6.428, "beta": 107.53}, "sites": [["La", "8f", 0.1156, 0.1613, 0.0377], ["La", "8f", 0.2023, 0.4144, 0.4048], ["Ru", "4e", 0, 0.9989, 0.25], ["Al", "4e", 0, 0.6221, 0.25]], "relaxed_in": "r²SCAN", "starting_structure": "a calculated one from the Alexandria database"}, "ground_state": {"method": "r²SCAN", "program": "dft", "energy_above_hull_meV_per_atom": 68, "magnetic_order": "ferromagnetic", "kind_of_order_is_decided_in_this_method": false}, "notes_on_the_results": {"notes": ["At Ru the calculation gives a contact hyperfine field of −1.8 T, counted as positive along the crystal's net spin moment.", "By Löwdin's projections, Ru's d orbitals hold 7.44 electrons, and dxy + dx²−y² − (dxz + dyz)/2 − dz² is −0.06, with z along the axis of Vzz. These counts move charge from anions to cations, so they compare only between sites with like neighbours, and to about 0.03 electron. A positive imbalance makes Vzz more positive, but uneven p orbitals, which aren't counted, often outweigh it.", "The remaining notes are on the crystal's structure and ground state.", "The magnetic order is undecided, since the lowest states are too close to rank with confidence. DFT often gives a metal weak moments that the real one lacks, so this one's may not be real."]}, "run_times": {"this_property": ["r²SCAN single point with electric field gradients, 2 runs (12 atoms, spin-polarised): 74 s (270 k-points) and 3.1 min (588 k-points) on 16 vCPUs (AMD EPYC).", "r²SCAN single point (12 atoms, 270 k-points, spin-polarised): 1.7 min on 16 vCPUs (AMD EPYC).", "Together these used 97 vCPU-minutes."]}}